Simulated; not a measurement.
{"formula": "MgTiPt2Sb2", "space_group": "I-42d", "property": "elastic stiffness", "method": {"name": "r²SCAN, from the stresses under strains of about 1% with the atoms relaxed, at 0 K", "program": "dft", "known_error": "In our tests of r²SCAN on semiconductors and insulators without moments, the bulk modulus was typically 6% from the measured one (167 crystals), and the shear modulus 4%, mostly too high (57)."}, "notes": ["The constants are the independent ones, in Voigt's notation, with x along a and y in the plane of a and b.", "The first three moduli are a polycrystal's, as Hill's means of Reuss's and Voigt's bounds, and they give the sound speeds and the Debye temperature. The hydrostatic bulk modulus is a single crystal's, in the limit of zero pressure. The minimum conductivity is Cahill's estimate of what vibrations alone would carry in the same solid fully disordered, at high temperature, and isn't the crystal's.", "An elastically stable crystal can still have unstable vibrations.", "The values leave out spin–orbit coupling."], "caution": "The crystal's structure or ground state is in some doubt; see the notes after the results.", "structure": {"cell": {"a": 6.231, "c": 12.527}, "sites": [["Mg", "4a", 0, 0, 0], ["Ti", "4b", 0, 0, 0.5], ["Pt", "8d", 0.2706, 0.25, 0.125], ["Sb", "8c", 0, 0, 0.2441]], "relaxed_in": "r²SCAN", "starting_structure": "a calculated one from the Open Quantum Materials Database"}, "values": {"bulk_modulus_GPa": 127, "shear_modulus_GPa": 56.2, "young_modulus_GPa": 147, "poisson_ratio": 0.31, "elastically_stable": true, "elastic_constants_GPa": {"C11": 185, "C12": 98.6, "C13": 96.2, "C33": 190, "C44": 67.1, "C66": 61.9}, "density_g_per_cm3": 9.64, "hydrostatic_bulk_modulus_GPa": 127, "bulk_modulus_bounds_GPa": [127, 127], "shear_modulus_bounds_GPa": [55.3, 57.2], "universal_anisotropy_index": 0.17, "bulk_over_shear_modulus": 2.26, "young_moduli_along_x_y_z_GPa": [118, 118, 125], "linear_compressibilities_along_x_y_z_per_TPa": [2.65, 2.65, 2.58], "longitudinal_sound_speed_km_per_s": 4.58, "transverse_sound_speed_km_per_s": 2.42, "mean_sound_speed_km_per_s": 2.7, "debye_temperature_K": 295, "minimum_lattice_thermal_conductivity_W_per_m_K": 0.7}, "ground_state": {"method": "r²SCAN", "program": "dft", "energy_above_hull_meV_per_atom": 0, "magnetic_order": "none"}, "notes_on_the_results": {"notes": ["The remaining notes are on the crystal's structure and ground state.", "Without spin–orbit coupling, a narrow gap in r²SCAN of a compound of Sb, Te, Hg or Tl can be too wide as well as too narrow."]}, "run_times": {"this_property": ["r²SCAN relaxation in a fixed cell for the elastic constants, 4 runs (12 atoms, 245 k-points, 4 steps): 18 to 44 s each on 16 vCPUs (AMD EPYC), summing to 1.9 min."]}}